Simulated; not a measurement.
{"formula": "Ag7PbP3S12", "space_group": "P2_1/c", "property": "relaxed structure and ground state", "method": {"name": "r²SCAN", "program": "dft", "spin_orbit_shift_from": {"band gap": "r²SCAN+SOC", "formation energy": "r²SCAN+SOC"}, "in_general": "The crystal is relaxed with density functional theory in a plane-wave PAW code, using r²SCAN, a meta-GGA functional, with spin. DFT starts from a learned potential's guess (PET-MAD or PET-OMat) where that lies near the starting structure, and from the starting structure too where the guess goes far. A few collinear magnetic orders are tried wherever a moment survives, and the relaxation keeps the starting symmetry unless such an order lowers it. All this is at 0 K, for perfectly ordered crystals, without zero-point energy, spin–orbit coupling, a Hubbard U or long-range dispersion forces."}, "caution": "Some of these results are doubtful; see the notes after them.", "structure": {"cell": {"a": 10.866, "b": 9.927, "c": 21.347, "beta": 118.97}, "sites": [["Ag", "4e", 0.0213, 0.1072, 0.4258], ["Ag", "4e", 0.0361, 0.6094, 0.5681], ["Ag", "4e", 0.3239, 0.1137, 0.2434], ["Ag", "4e", 0.3332, 0.7075, 0.0838], ["Ag", "4e", 0.356, 0.6378, 0.916], ["Ag", "4e", 0.3821, 0.5143, 0.5302], ["Ag", "4e", 0.3841, 0.1026, 0.7549], ["Pb", "4e", 0.0722, 0.5371, 0.2865], ["P", "4e", 0.0282, 0.7447, 0.4172], ["P", "4e", 0.3135, 0.7476, 0.7311], ["P", "4e", 0.3342, 0.2489, 0.4052], ["S", "4e", 0.0852, 0.2468, 0.6923], ["S", "4e", 0.1083, 0.2467, 0.0433], ["S", "4e", 0.1207, 0.2358, 0.3521], ["S", "4e", 0.1408, 0.5637, 0.4355], ["S", "4e", 0.1756, 0.6041, 0.9597], ["S", "4e", 0.1995, 0.7117, 0.7831], ["S", "4e", 0.241, 0.5824, 0.1673], ["S", "4e", 0.2848, 0.5898, 0.6609], ["S", "4e", 0.3802, 0.0683, 0.871], ["S", "4e", 0.4095, 0.2449, 0.0131], ["S", "4e", 0.4271, 0.0943, 0.3783], ["S", "4e", 0.48, 0.2404, 0.1949]], "relaxed_in": "r²SCAN", "starting_structure": "a measured one from the Crystallography Open Database", "before_relaxation": {"space_group": "P2_1/c", "cell": {"a": 10.74, "b": 9.899, "c": 21.078, "beta": 118.68}, "sites": [["Ag", "4e", 0.0198, 0.1054, 0.4298], ["Ag", "4e", 0.0321, 0.6089, 0.5712], ["Ag", "4e", 0.3215, 0.1099, 0.2414], ["Ag", "4e", 0.3365, 0.6953, 0.0858], ["Ag", "4e", 0.3581, 0.6426, 0.9187], ["Ag", "4e", 0.3824, 0.5097, 0.5307], ["Ag", "4e", 0.3886, 0.1053, 0.7566], ["Pb", "4e", 0.0662, 0.5434, 0.2809], ["P", "4e", 0.0272, 0.7434, 0.417], ["P", "4e", 0.3133, 0.7493, 0.732], ["P", "4e", 0.3305, 0.2486, 0.4052], ["S", "4e", 0.0863, 0.2434, 0.6935], ["S", "4e", 0.1126, 0.2418, 0.0444], ["S", "4e", 0.115, 0.2376, 0.3516], ["S", "4e", 0.1424, 0.567, 0.4332], ["S", "4e", 0.173, 0.6031, 0.9599], ["S", "4e", 0.1973, 0.7095, 0.7837], ["S", "4e", 0.2389, 0.5788, 0.1696], ["S", "4e", 0.286, 0.5947, 0.66], ["S", "4e", 0.3788, 0.0693, 0.8726], ["S", "4e", 0.4021, 0.2494, 0.0137], ["S", "4e", 0.4211, 0.092, 0.3771], ["S", "4e", 0.4795, 0.2376, 0.1927]]}}, "values": {"volume_Å3_per_atom": 21.9, "density_g_per_cm3": 4.75, "formation_energy_eV_per_atom": -0.309, "cohesive_energy_eV_per_atom": 3.29, "band_gap_eV": 2.03, "least_direct_gap_eV": 2.03, "formation_energy_with_spin_orbit_eV_per_atom": -0.296, "band_gap_with_spin_orbit_eV": 1.75, "magnetic_order": "none"}, "measured": ["The calculation began from the structure of COD 4344998 (Fan et al., Inorganic Chemistry, 2017, doi:10.1021/acs.inorgchem.6b02667)."], "notes_on_the_results": {"notes": ["Relaxed Ag₇PbP₃S₁₂: space group P2_1/c, 92 atoms in the primitive cell, 21.90 Å³ per atom, 4.75 g/cm³", "Neighbours: Ag1 and Ag3 have 4 S at 2.54 to 2.69 Å and 1 Ag at 2.87 to 2.90 Å [AgS₄, with angles of 92 to 123°]. Ag2 has 4 S (3 at 2.47 to 2.55 and 1 at 3.31 Å) and 1 Ag at 2.90 Å [AgS₄, with angles of 76 to 138°; 1 more S at 3.55 Å]. Ag4 has 4 S at 2.57 to 2.81 Å and 1 Ag at 3.13 Å [AgS₄, with angles of 73, 103, 125 and 132°]. Ag5 has 4 S at 2.53 to 2.68 Å [AgS₄, with angles of 93 to 125°]. Ag6 has 3 S (1 at 2.46, 1 at 2.48 and 1 at 2.64 Å) and 1 Ag at 3.13 Å [AgS₃, flat, with angles of 101, 103 and 156°]. Ag7 has 5 S (3 at 2.52 to 2.54 and 2 at 3.15 to 3.19 Å) and 1 Ag at 2.87 Å [1 more S at 3.66 Å]. Pb has 6 S at 2.87 to 3.32 Å [2 more S at 3.50 to 3.57 Å]. P1, P2 and P3 have 4 S at 2.03 to 2.10 Å. S1 has 1 P at 2.05 Å, 2 Ag at 2.66 and 3.19 Å and 1 Pb at 2.91 Å. S2, S10 and S12 have 1 P at 2.03 to 2.04 Å and 2 Ag at 2.52 to 2.69 Å. S3 has 1 P at 2.03 Å, 2 Ag at 2.63 and 3.31 Å and 2 Pb at 3.24 and 3.32 Å. S4 and S9 have 1 P at 2.10 Å, 2 Ag at 2.46 to 2.55 Å and 1 Pb at 2.91 to 3.11 Å. S5, S7 and S11 have 1 P at 2.06 to 2.07 Å and 3 Ag at 2.54 to 2.73 Å. S6 has 1 P at 2.05 Å, 1 Ag at 2.61 Å and 1 Pb at 2.87 Å. S8 has 1 P at 2.08 Å and 4 Ag (3 at 2.47 to 2.81 and 1 at 3.15 Å). The shortest Ag–P distance is 3.28 Å and Pb–P 3.68 Å.", "DFT ends in this structure both from the starting structure and from a learned potential's guess.", "Formation energy: −0.309 eV per atom, from fcc Ag (space group Fm-3m), fcc Pb (space group Fm-3m), black P (space group Cmce; measured enthalpies usually start from red P or else from white P, which lies higher) and orthorhombic S₈ (space group Fddd).", "Magnetism: no moments survive from a start with parallel spins.", "Band gap (r²SCAN): 2.03 eV, direct, at the zone-boundary point k = (0.5, 0, 0). The valence bands are as high at Γ, to within 0.01 eV. Here k is in the reciprocal axes of the conventional cell.", "Band gap in r²SCAN, with spin–orbit coupling: 1.75 eV, against 2.03 eV without it. The edges weren't searched for, so the gap with it may be narrower. With it the gap is direct, or nearly so.", "In r²SCAN the coupling raises the formation energy by 0.013 eV per atom, to −0.296."], "on_the_method": {"caveats": ["The edges weren't searched for, so the gap with spin–orbit coupling may be narrower. With it the gap is direct, or nearly so."]}}, "run_times": {"this_calculation": ["The learned potential PET-MAD, first guess at the structure, which DFT may not use (92 atoms): 18 s on 4 vCPUs (Intel Xeon).", "r²SCAN single point, 4 runs (92 atoms): from 17 s (4 k-points) to 68 s (8 k-points, spin-polarised) on 16 vCPUs (AMD EPYC), summing to 3.2 min.", "r²SCAN relaxation, 2 runs (92 atoms): 61 s (4 k-points, 6 steps) and 3.5 min (8 k-points, 8 steps) on 16 vCPUs (Intel Xeon).", "r²SCAN single point with band energies, 2 runs (92 atoms, 8 k-points): 70 s (bands at 23 k-points) and 1.9 min (bands at 39 k-points) on 16 vCPUs (AMD EPYC).", "r²SCAN+SOC single point with band energies (92 atoms, 4 k-points, bands at 13 k-points): 3.9 min on 16 vCPUs (AMD EPYC).", "Together these used 3.9 vCPU-hours."]}}